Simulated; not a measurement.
{"formula": "Y3Rh2Ir", "space_group": "P-3m1", "property": "optical response and colour of a metal", "method": {"name": "r²SCAN", "program": "dft", "known_error": "In our tests on 21 metals, its reflectance near 633 nm missed the measured one by 4 percentage points in the median, but by 19 to 28 in copper, TiN and AuAl₂, and in an earlier test by 38 in VN."}, "notes": ["The spectrum is that of independent particles, without local fields or spin–orbit coupling. The free electrons' damping isn't calculated, but taken as 0.1 eV. The transitions between bands are smeared by 0.1 eV, and their lifetimes, which would smooth peaks and dips, are left out.", "A reflectance is a flat surface's at normal incidence, and the colour is that of its mirror reflection in daylight. They and ε are means over polarisations. The film is free-standing and has that mean ε, and the sunlight is AM1.5G. The sphere is far smaller than the wavelength, and a value for a range is a mean over photon energy. The dip is the lowest clear local minimum from 390 to 750 nm, and its place is only rough.", "The lowest plasmon is taken as the first energy at which ε₁ rises through zero with an ε₂ under 2, or under 5 if that zero is sharp. The strongest peak of energy loss can lie far higher. Over 8 eV ε₁ often grazes zero, so the plasmon can be many eV wide, and another zero could have counted. Its energy hasn't been tested against measurement."], "structure": {"cell": {"a": 4.829, "c": 11.836}, "sites": [["Y", "2c", 0, 0, 0.2492], ["Y", "2d", "1/3", "2/3", 0.0834], ["Y", "2d", "1/3", "2/3", 0.5841], ["Rh", "1a", 0, 0, 0], ["Rh", "1b", 0, 0, 0.5], ["Rh", "2d", "1/3", "2/3", 0.335], ["Ir", "2d", "1/3", "2/3", 0.8333]], "relaxed_in": "r²SCAN", "starting_structure": "a calculated one from the Alexandria database"}, "values": {"unscreened_plasma_energy_of_free_electrons_eV": 3.91, "polarisation_of_plasmon_and_onset": "none, as they are those of the mean ε", "lowest_plasmon_eV": 10.74, "interband_onset_eV": null, "reflectance_percent": {"450 nm": 33, "550 nm": 49, "633 nm": 60, "650 nm": 62}, "permittivity_at_633_nm": {"ε1": -6.5, "ε2": 9.5}, "dip_in_reflectance": {"wavelength_nm": 420, "reflectance_percent": 31}, "interband_ε2": {"0.5 eV": 98, "0.75 eV": 62, "1 eV": 35, "1.25 eV": 23, "1.5 eV": 16, "2 eV": 9.0, "3 eV": 7.5, "5 eV": 11}, "plasmonic_quality_−ε1/ε2_at_633_nm": 0.69, "colour_CIELAB": {"L*": 75, "a*": 5, "b*": 19, "C*": 20}, "sunlight_absorbed_by_an_opaque_piece_percent": 38, "daylight_through_a_10_nm_film_percent": 46, "width_of_hyperbolic_range_eV": 0.0, "absorption_of_a_small_sphere_in_water_um2_per_um3": {"400 to 700 nm": 25, "700 to 1350 nm": 5.2}, "mean_interband_ε2_from_800_to_2500_nm": 42}, "ground_state": {"method": "r²SCAN", "program": "dft", "energy_above_hull_meV_per_atom": 0, "magnetic_order": "none"}, "notes_on_the_results": {"notes": ["The mean ε₁ first rises through zero at 2.45 eV, but with an ε₂ of 6.3 that is too damped to count as a plasmon. The lowest zero that is sharp, or has little loss, is the plasmon at 10.74 eV.", "Up to 8 eV, the mean ε₂ of the transitions between bands has a local peak of 13 at 4.7 eV. It is already over 1 at 0.3 eV, the lowest energy that is looked at, so no onset is given. A clear window, in which it stays under 1 just above the plasmon, is looked for only where the plasmon lies under 5 eV.", "Between 0.5 and 5 eV, a small sphere of it in water absorbs with its most prominent peak at 2.36 eV, where its cross-section for each volume is 36 μm² per μm³ and ε is −1.9 + 6.6i. By 5 eV that cross-section has risen further, to 51. The sphere's plasmon needs ε₁ near −3.5 and a small ε₂."]}, "run_times": {"this_property": ["r²SCAN single point with independent-particle optics (12 atoms, 243 k-points, 215 bands, k·p interpolation between the k-points): 3.2 min on 4 vCPUs (AMD EPYC)."]}}